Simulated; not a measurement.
{"formula": "Na4AuPu3S8", "space_group": "C2/m", "property": "orbital make-up of the electronic states", "method": {"name": "r²SCAN, with Löwdin's projections of the states", "program": "our DFT code", "known_error": "In our tests on 61 crystals, our DFT code and VASP agreed within 0.05 eV on a centre and 1 point on a share nine times in ten, but another choice of orbitals often changes a share by 10 to 60% of itself, and typically moves a centre by 0.1 eV, or by 0.3 for an early metal's d and 0.7 for a metal's p."}, "notes": ["Our DFT code projects the states on free atoms' orbitals, made orthogonal by Löwdin's method, and our own script averages over energy, so counts and shares are approximate.", "A shell's centre is the mean energy of the middle 80% of its filled states, over all its element's atoms, and its marks are the means around their 10% and 90% points. Its count includes its share of the bonds, so a formally empty shell has one too.", "Energies are from the Fermi level, and states are counted down to −12 eV, or −17 for Pu 6d and S 3p. A shell may have gaps between its marks, so its centre is a mean and needn't be a level. Weight in a distant band can pull a mark far out, and the centre too.", "In reality the 5f states of Pu are much changed by spin–orbit coupling and by correlation, which are left out, so their figures are only a rough guide.", "Densities of states are of both spins, and are converged to about 5%, except beside narrow peaks and in dips. Those at the Fermi level are averaged over about 0.1 eV, so beside a steep edge they take in its tail.", "The rest of the states lies in shells that aren't named, such as most elements' outer s, or in no orbital, as between the atoms. Most metals' empty p shells aren't projected on, so their neighbours' counts and shares take in part of that weight.", "The d shell of Pu is wide enough to take in part of the neighbours' states, so its weight in the filled states and at the Fermi level can be too high.", "These states are calculated without spin–orbit coupling, which would split Au 5d.", "The remaining notes are on the crystal's structure and ground state.", "A partly filled 5f shell has several states in r²SCAN, and a calculation can end in one that is up to 0.1 eV per atom above the lowest, with another gap and another ranking of the magnetic orders.", "r²SCAN puts the filled 5f levels of plutonium too high and the empty ones too low, which can close a gap, and then makes its magnetic order unreliable.", "r²SCAN can give a metal moments that are too large, or that the real one lacks, and can choose the wrong order."], "caution": "The crystal's structure or ground state is in some doubt; see the notes after the results.", "values": {"filled_shells": {"Au 5d": {"electrons_per_atom": 9.4, "centre_eV": -4.17, "lower_mark_eV": -5.4, "upper_mark_eV": -2.0}, "Pu 6d": {"electrons_per_atom": 2.1, "centre_eV": null, "lower_mark_eV": null, "upper_mark_eV": -2.2}, "Pu 5f": {"electrons_per_atom": 5.2, "centre_eV": -1.11, "lower_mark_eV": -2.5, "upper_mark_eV": -0.2}, "S 3p": {"electrons_per_atom": 4.7, "centre_eV": -2.86, "lower_mark_eV": -4.5, "upper_mark_eV": -1.6}}, "states_at_the_fermi_level_per_eV_per_atom": 0.35, "mean_states_per_eV_per_atom_in_ranges_from_the_fermi_level": {"−1.5 to 0 eV": 0.64, "−0.3 to 0 eV": 0.68, "0 to 0.3 eV": 0.22, "0 to 1.5 eV": 0.33}, "shares_at_the_fermi_level_percent": {"Pu 5f": 55, "S 3p": 28, "Au 5d": 10, "Pu 6d": 4, "the rest": 3}, "states_at_the_fermi_level_per_eV_per_atom_of_its_element": {"Au 5d": 0.59, "Pu 6d": 0.07, "Pu 5f": 1.03, "S 3p": 0.2}}, "structure": {"cell": {"a": 14.239, "b": 7.827, "c": 7.988, "beta": 123.65}, "sites": [["Na", "2a", 0, 0, 0], ["Na", "2b", 0, 0.5, 0], ["Na", "4e", 0.25, 0.25, 0], ["Au", "2c", 0, 0, 0.5], ["Pu", "2d", 0, 0.5, 0.5], ["Pu", "4f", 0.25, 0.25, 0.5], ["S", "4i", 0.2623, 0, 0.2699], ["S", "4i", 0.2743, 0, 0.7574], ["S", "8j", 0.013, 0.2291, 0.2898]], "relaxed_in": "r²SCAN", "starting_structure": "a calculated one from the Alexandria database"}, "ground_state": {"method": "r²SCAN", "program": "our DFT code", "energy_above_hull_meV_per_atom": 65, "magnetic_order": "ferromagnetic", "kind_of_order_is_decided_in_this_method": false}, "notes_on_the_results": {"notes": ["Part of Pu 6d lies far down, among the s bands, which pull its lower mark down to −12.8 eV, and can pull its centre too, which comes out at −5.14 eV, so neither is given as a value.", "Within 1.5 eV of the Fermi level the density of states, per eV and atom and averaged over about 0.1 eV, is highest (0.86) at −1.15 eV. Within 1.5 eV of the Fermi level it is lowest (0.008) at +1.45 eV.", "The remaining notes are on the crystal's structure and ground state.", "The ground state's moments on plutonium are the spins alone, without the orbital moments that spin–orbit coupling brings. The real moments on plutonium, and their order, may be quite different, or they may vanish.", "The magnetic order is undecided, since the lowest states are too close to rank with confidence.", "Spin–orbit coupling takes the ground state's density of states at the Fermi level from 0.35 to 0.47 per eV per atom."]}, "run_times": {"this_property": ["Our DFT code, r²SCAN single point with density of states (16 atoms, 6×6×6 k-mesh, 1,210-point k-mesh for the density of states, spin-polarised): 5.3 min on 16 vCPUs (Intel Xeon)."]}}